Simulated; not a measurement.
{"formula": "RbMgBrCl2", "space_group": "P4/mmm", "property": "effective masses", "method": {"name": "r²SCAN+rVV10 without spin–orbit coupling or phonons, as the bare bands' conductivity masses, averaged over each edge's carriers at 300 K", "program": "The DFT code and BoltzTraP2 26.3.1", "known_error": "In our tests against HSE06 with spin–orbit coupling, r²SCAN's mean masses were 8% off for the electrons of 12 semiconductors and 13% off for the holes of nine, which were mostly too light."}, "notes": ["A carrier's mass is the harmonic mean over directions.", "The distance to the next band is the least at one k-point, among the states within 0.1 eV of the edge.", "Spin–orbit coupling splits a degenerate valence top, and can make the holes' density-of-states mass lighter.", "The remaining notes are on the crystal's structure and ground state.", "The gap of a halide in r²SCAN+rVV10 is typically 25 to 35% too narrow, by our tests."], "values": {"electron_mass_mₑ": 0.36, "electron_masses_by_direction_mₑ": {"in the ab plane": 0.39, "along c": 0.32}, "electron_density_of_states_mass_mₑ": 0.36, "effective_density_of_conduction_states_at_300_K_per_cm3": 5.4e+18, "conduction_bottom_at": "Γ", "distance_to_the_next_conduction_band_eV": 1.33, "hole_mass_mₑ": 1.6, "hole_masses_by_direction_mₑ": {"in the ab plane": 2.9, "along c": 0.84}, "hole_density_of_states_mass_mₑ": 3.6, "effective_density_of_valence_states_at_300_K_per_cm3": 1.7e+20, "valence_top_at": "A", "distance_to_the_next_valence_band_eV": 0.0}, "structure": {"cell": {"a": 4.971, "c": 5.316}, "sites": [["Rb", "1a", 0, 0, 0], ["Mg", "1d", 0.5, 0.5, 0.5], ["Br", "1c", 0.5, 0.5, 0], ["Cl", "2e", 0, 0.5, 0.5]], "relaxed_in": "r²SCAN+rVV10", "starting_structure": "a calculated one from the Alexandria database"}, "ground_state": {"method": "r²SCAN+rVV10", "program": "dft", "energy_above_hull_meV_per_atom": 17, "magnetic_order": "none"}, "notes_on_the_results": {"notes": ["Two bands meet at the valence top, to within 5 meV."]}, "run_times": {"this_property": ["r²SCAN+rVV10 single point with band energies, 4 runs (5 atoms, 5×5×5 k-mesh): from 6 s (bands at 32 k-points) to 10 s (bands at 227 k-points) on 4 vCPUs (Intel Xeon), summing to 31 s.", "r²SCAN+rVV10 single point with band energies, 2 runs (5 atoms, 5×5×5 k-mesh, bands at 320 k-points): 6 to 7 s each on 16 vCPUs (Intel Xeon).", "BoltzTraP2, band interpolation and Boltzmann transport (5 atoms, 4 bands, 471 irreducible k-points): 16 s on 4 vCPUs (AMD EPYC).", "Together these used 6.6 vCPU-minutes."]}}